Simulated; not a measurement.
{"formula": "La6RuIr2Pd", "space_group": "R3", "property": "Mössbauer parameters", "of": {"nucleus": "99Ru"}, "method": {"name": "r²SCAN", "program": "dft", "known_error": "In our tests its isomer shifts missed 11 measured ones by 0.06 mm/s on average, of a range of 1.9."}, "notes": ["The parameters are for atoms at rest. Velocities are for the γ ray of 89.4 keV. The coupling is eQVzz, for the excited level's tabulated quadrupole moment Q of +231 mb (Stone, IAEA, INDC(NDS)-0833, 2021).", "The isomer shift is against Ru metal, from the density at the nucleus by a straight line that is fitted to the measured shifts of 11 sites. Four of those are complex ions, which we calculated in salts of our own choice. We haven't compared this nucleus's calculated couplings with measured ones.", "Spin–orbit coupling is left out, which can move the gradients at and beside Ir. In our tests it moved some heavy elements' by next to nothing, and Bi's in Bi₂Se₃ by over half."], "values": {"sites": {"Ru": {"isomer_shift_mm_per_s": 0.22, "quadrupole_coupling_mm_per_s": -0.39, "Vzz_1e21_V_per_m2": -5.02, "asymmetry": 0, "Vzz_axis": "along c"}}}, "structure": {"cell": {"a": 7.235, "c": 19.87}, "sites": [["La", "9b", -0.0014, 0.6537, 0], ["La", "9b", 0.0009, 0.3435, 0.1713], ["Ru", "3a", 0, 0, 0.5886], ["Ir", "3a", 0, 0, 0.2476], ["Ir", "3a", 0, 0, 0.752], ["Pd", "3a", 0, 0, 0.0884]], "relaxed_in": "r²SCAN", "starting_structure": "a calculated one from the Alexandria database"}, "ground_state": {"method": "r²SCAN", "program": "dft", "energy_above_hull_meV_per_atom": 39, "magnetic_order": "none"}, "notes_on_the_results": {"notes": ["By Löwdin's projections, Ru's d orbitals hold 7.59 electrons, and dxy + dx²−y² − (dxz + dyz)/2 − dz² is +0.03, with z along the axis of Vzz. These counts move charge from anions to cations, so they compare only between sites with like neighbours, and to about 0.03 electron. A positive imbalance makes Vzz more positive, but uneven p orbitals, which aren't counted, often outweigh it."]}, "run_times": {"this_property": ["r²SCAN single point with electric field gradients, 2 runs (10 atoms): 33 s (9×9×9 k-mesh) and 66 s (12×12×12 k-mesh) on 16 vCPUs (AMD EPYC).", "r²SCAN single point (10 atoms, 7×7×7 k-mesh): 27 s on 16 vCPUs (AMD EPYC).", "Together these used 34 vCPU-minutes."]}}